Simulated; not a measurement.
{"material": "Hf0.5Zr0.5O2 with Al on 12.5% of the cation sites, Ce on 6.25% of the cation sites and compensating vacancies on 3.12% of the O sites, stress-free", "series": ["Hf0.5Zr0.5O2 with 4 Al on cation sites, 2 X on cation sites and 2 anion vacancies, in a cell of 32 formula units, stress-free: the element X changes", "Hf0.5Zr0.5O2 with 2n Al on cation sites, n Ce on cation sites and n anion vacancies, in a cell of 32 formula units, stress-free: the number n changes", "Fluorite oxides with 4 Al on cation sites, 2 Ce on cation sites and 2 anion vacancies, in a cell of 32 formula units, stress-free: the host changes", "Hf0.5Zr0.5O2 with 4 X on cation sites, 2 Ce on cation sites and 2 anion vacancies, in a cell of 32 formula units, stress-free: the element X changes"], "method": "Plane-wave PAW DFT in our DFT code, with static nuclei, in a neutral periodic cell of 32 formula units, Hf13Zr13Al4Ce2O62. Structures were searched with the learned potential PET-MAD, which also proposed the steps, and relaxed on r²SCAN+rVV10's forces at the k-point (¼, ¼, ¼). Values in r²SCAN, PBEsol and LDA are each relaxed again in that functional, on its own lattice, and HSE06's are single points on the r²SCAN+rVV10 structures. Energies, gaps and charges are taken on four k-points that include Γ, after a search for lower electronic states, which also tries spin in the main method, and in the others if the gap is narrow. A gap is between the last filled and the first empty level there, a defect's included. The smooth cutoff is centred at 570 eV, or 510 eV in HSE06. The cell's edges are free and its angles held, but for the monoclinic phase's own. The polar phase's long axis is a, its polar and spacer layers alternate along b, and its polar axis is c. Space groups are those of the pure oxides. Each phase was tested for a plateau by relaxing its atoms further, towards 0.001 eV/Å, and then its cell if they moved, and any fall of over 0.5 meV per formula unit was kept. The cations are in one fixed quasi-random arrangement. Coordinations are Hoppe's effective ones, with their weighted bond lengths. PET-MAD tried each compensating vacancy or guest anion on each site in turn, separately in each stress-free phase. With several such vacancies that reaches only a few of their arrangements, so a phase's lowest one may lie several to tens of meV per formula unit under the one that is given. The search for the tetragonal phase leans against forms in which Hf and Zr lose their eighth bond, and of two searches for a sevenfold phase, one that keeps it whole is preferred to one that half collapses. Two cells' levels are lined up by the mean electrostatic potential at their O atoms. There is no vibrational, surface or interface energy.", "known_errors": ["The checks against measurements give mean differences, for r²SCAN+rVV10 unless another method is named. Our marks were set beforehand. A value's is in brackets, and changes between compositions or stresses have to be within 50% of their size, with 80% going the right way.", "The polar phase's lattice constants, against measured ones of HfO2 with Ce, Y or Zr and of ZrO2: 0.6% off on 16 values (mark 1%). This met our marks.", "The HSE06 gap, against a film of Hf0.5Zr0.5O2: 6% too high on 1 value (mark 10%). This met our marks.", "The tetragonal phase's energy over the monoclinic's at 0 K, against the heats of that change in hot HfO2 and ZrO2: 28% too high on 2 values (mark 30%); the change is 98% off. This missed our marks.", "Whether the dopants with which one lab found a high remanent polarisation (Y, La, Sr, Ba, Nd, Sm and Er) favour polar over monoclinic HfO2, at 6.25%, more than those with a low one (Al, Ga, In, Mg, Co and Ni): 42 of 42 pairs go the right way. This met our marks. The order within either group wasn't tested.", "Which way HfO2's phases move with more Y, Sr, Ba, Mg or Ce, against experiment: 5 of 6 go the right way. This met our marks. The wrong one is Mg's.", "Other dopants weren't checked, nor the effects of vacancies or strain.", "VASP's r²SCAN+rVV10 differs by 6% on 23 energies (of 36 meV per formula unit on average).", "In undoped crystals, on 33 energies (of 47 meV per formula unit on average), the differences from the RPA are 6% for r²SCAN+rVV10, 33% for r²SCAN, 13% for PBEsol, 35% for LDA and 50% for HSE06.", "A doped cell's stress-free phases are searched twice, the second time harder. So a lower form may remain.", "Another quasi-random arrangement of the dopants changed 84 energies between phases by 24% on average, and 28 meV per formula unit at most."], "doubts": ["Some of these results are doubtful; see the notes after them."], "energy_over_the_polar_phase_meV_per_formula_unit": {"monoclinic (P2₁/c)": {"r²SCAN+rVV10": -39.1, "r²SCAN": -53.0, "PBEsol": -48.9, "LDA": -37.0, "HSE06": -62.9, "methods_agree_on_the_sign": "yes"}, "antipolar orthorhombic (Pbca)": {"r²SCAN+rVV10": 1.1, "r²SCAN": 6.0, "PBEsol": 0.2, "LDA": -3.7, "HSE06": 7.6, "methods_agree_on_the_sign": "no"}, "tetragonal (P4₂/nmc)": {"r²SCAN+rVV10": -52.3, "r²SCAN": -54.8, "PBEsol": -49.0, "LDA": -53.9, "HSE06": -60.7, "methods_agree_on_the_sign": "yes"}}, "lowest_of_these": {"r²SCAN+rVV10": "tetragonal", "r²SCAN": "tetragonal or monoclinic (within 2 meV)", "PBEsol": "tetragonal or monoclinic (within 2 meV)", "LDA": "tetragonal", "HSE06": "monoclinic"}, "r²SCAN+rVV10_over_the_polar_phase_in_two_other_quasi_random_arrangements_searched_once_meV_per_formula_unit": [{"monoclinic": -13.8, "antipolar": -13.7, "tetragonal": -54.7}, {"monoclinic": -34.8, "antipolar": 1.5, "tetragonal": -47.5}], "changes": {"from": "Hf0.5Zr0.5O2, stress-free", "the monoclinic (P2₁/c) phase's energy over the polar phase's, in meV per formula unit": {"r²SCAN+rVV10": -0.2, "r²SCAN": 2.7, "PBEsol": 7.5, "LDA": 7.2, "HSE06": 2.7, "methods_agree_on_the_sign": "too close to tell"}, "the antipolar orthorhombic (Pbca) phase's energy over the polar phase's, in meV per formula unit": {"r²SCAN+rVV10": 17.9, "r²SCAN": 19.0, "PBEsol": 14.2, "LDA": 12.2, "HSE06": 18.1, "methods_agree_on_the_sign": "yes"}, "the tetragonal (P4₂/nmc) phase's energy over the polar phase's, in meV per formula unit": {"r²SCAN+rVV10": -106.2, "r²SCAN": -111.2, "PBEsol": -99.5, "LDA": -93.1, "HSE06": -114.9, "methods_agree_on_the_sign": "yes"}, "the polar phase's gap, in eV": {"r²SCAN+rVV10": -2.7, "r²SCAN": -2.69, "PBEsol": -2.36, "LDA": -2.36, "HSE06": -2.32, "methods_agree_on_the_sign": "yes"}, "the polar phase's last filled and first empty levels, in eV": {"HSE06": [0.06, -2.26]}}, "phases": {"polar orthorhombic (Pca2₁)": {"search": "PET-MAD relaxed 363 starts, of which 148 kept this phase, and r²SCAN+rVV10 refined 13.", "r²SCAN+rVV10": {"a_b_c_A": [5.249, 4.996, 5.073], "volume_per_cation_site_A3": 33.26, "by_element": {"Al": {"coordination": 5.2, "bond_A": 1.914, "bader_charge_e": 2.59}, "Hf": {"coordination": 6.4, "bond_A": 2.117, "bader_charge_e": 2.72}, "Zr": {"coordination": 6.4, "bond_A": 2.131, "bader_charge_e": 2.69}, "Ce": {"coordination": 6.7, "bond_A": 2.275, "bader_charge_e": 2.39}, "O": {"coordination": 3.2, "bond_A": 2.096, "bader_charge_e": -1.38}}, "mean_anion_shifts_from_fluorite_A": {"tetragonal_along_a": 0.352, "polar_along_c": 0.205, "antipolar_along_c": 0.249}, "rms_shift_from_the_pure_phase_A": 0.25}, "r²SCAN": {"a_b_c_A": [5.269, 5.01, 5.088]}, "PBEsol": {"a_b_c_A": [5.239, 4.996, 5.067]}, "LDA": {"a_b_c_A": [5.188, 4.958, 5.025]}, "gap_eV": {"r²SCAN+rVV10": 1.88, "r²SCAN": 1.89, "PBEsol": 1.67, "LDA": 1.69, "HSE06": 3.4}, "lowest_sites_found": [{"what": "anion vacancy", "bonded_sites": ["Al", "Ce", "Hf"], "nearest_dopant_A": 2.0, "nearest_vacancy_A": 3.1}, {"what": "anion vacancy", "bonded_sites": ["Al", "Al", "Hf", "Zr"], "nearest_dopant_A": 2.1, "nearest_vacancy_A": 3.1}]}, "monoclinic (P2₁/c)": {"search": "PET-MAD relaxed 219 starts, of which 175 kept this phase, and r²SCAN+rVV10 refined 18.", "r²SCAN+rVV10": {"a_b_c_A": [5.293, 5.098, 5.146], "angles_deg": [90.0, 90.0, 98.9], "volume_per_cation_site_A3": 34.3, "by_element": {"Al": {"coordination": 5.1, "bond_A": 1.893, "bader_charge_e": 2.59}, "Hf": {"coordination": 6.4, "bond_A": 2.113, "bader_charge_e": 2.71}, "Zr": {"coordination": 6.5, "bond_A": 2.128, "bader_charge_e": 2.68}, "Ce": {"coordination": 6.3, "bond_A": 2.27, "bader_charge_e": 2.39}, "O": {"coordination": 3.2, "bond_A": 2.092, "bader_charge_e": -1.38}}}, "r²SCAN": {"a_b_c_A": [5.317, 5.115, 5.151], "angles_deg": [90.0, 90.0, 99.0]}, "PBEsol": {"a_b_c_A": [5.29, 5.097, 5.141], "angles_deg": [90.0, 90.0, 99.1]}, "LDA": {"a_b_c_A": [5.238, 5.053, 5.105], "angles_deg": [90.0, 90.0, 99.1]}, "gap_eV": {"r²SCAN+rVV10": 2.07, "r²SCAN": 2.05, "PBEsol": 1.8, "LDA": 1.85, "HSE06": 3.6}, "last_filled_and_first_empty_levels'_shifts_from_the_polar_phase_eV": {"HSE06": [-0.02, 0.18]}, "lowest_sites_found": [{"what": "anion vacancy", "bonded_sites": ["Al", "Ce", "Hf"], "nearest_dopant_A": 2.1, "nearest_vacancy_A": 2.9}, {"what": "anion vacancy", "bonded_sites": ["Al", "Al", "Hf", "Zr"], "nearest_dopant_A": 2.1, "nearest_vacancy_A": 2.9}]}, "antipolar orthorhombic (Pbca)": {"search": "PET-MAD relaxed 235 starts, of which 187 kept this phase, and r²SCAN+rVV10 refined 13.", "r²SCAN+rVV10": {"a_b_c_A": [5.198, 5.014, 5.055], "volume_per_cation_site_A3": 32.94, "by_element": {"Al": {"coordination": 5.1, "bond_A": 1.916, "bader_charge_e": 2.59}, "Hf": {"coordination": 6.7, "bond_A": 2.13, "bader_charge_e": 2.72}, "Zr": {"coordination": 6.6, "bond_A": 2.138, "bader_charge_e": 2.69}, "Ce": {"coordination": 6.8, "bond_A": 2.287, "bader_charge_e": 2.39}, "O": {"coordination": 3.2, "bond_A": 2.105, "bader_charge_e": -1.38}}}, "r²SCAN": {"a_b_c_A": [5.215, 5.029, 5.072]}, "PBEsol": {"a_b_c_A": [5.197, 5.011, 5.05]}, "LDA": {"a_b_c_A": [5.148, 4.971, 5.005]}, "gap_eV": {"r²SCAN+rVV10": 1.94, "r²SCAN": 1.96, "PBEsol": 1.76, "LDA": 1.73, "HSE06": 3.44}, "last_filled_and_first_empty_levels'_shifts_from_the_polar_phase_eV": {"HSE06": [-0.01, 0.03]}, "lowest_sites_found": [{"what": "anion vacancy", "bonded_sites": ["Al", "Al", "Hf"], "nearest_dopant_A": 2.1, "nearest_vacancy_A": 3.0}, {"what": "anion vacancy", "bonded_sites": ["Al", "Hf", "Zr"], "nearest_dopant_A": 2.0, "nearest_vacancy_A": 3.0}]}, "tetragonal (P4₂/nmc)": {"search": "PET-MAD relaxed 171 starts, of which 169 kept this phase, and r²SCAN+rVV10 refined 18.", "r²SCAN+rVV10": {"a_b_c_A": [5.202, 5.069, 5.075], "volume_per_cation_site_A3": 33.46, "by_element": {"Al": {"coordination": 4.3, "bond_A": 1.819, "bader_charge_e": 2.58}, "Hf": {"coordination": 6.6, "bond_A": 2.133, "bader_charge_e": 2.73}, "Zr": {"coordination": 6.3, "bond_A": 2.133, "bader_charge_e": 2.68}, "Ce": {"coordination": 7.4, "bond_A": 2.307, "bader_charge_e": 2.42}, "O": {"coordination": 3.0, "bond_A": 2.087, "bader_charge_e": -1.38}}, "rms_shift_from_the_pure_phase_A": 0.35, "share_of_Hf_and_Zr_with_eight_bonds_of_those_that_vacancies_allow": 0.46}, "r²SCAN": {"a_b_c_A": [5.224, 5.082, 5.087]}, "PBEsol": {"a_b_c_A": [5.191, 5.064, 5.069]}, "LDA": {"a_b_c_A": [5.129, 5.021, 5.028]}, "gap_eV": {"r²SCAN+rVV10": 2.37, "r²SCAN": 2.32, "PBEsol": 2.09, "LDA": 2.18, "HSE06": 3.89}, "last_filled_and_first_empty_levels'_shifts_from_the_polar_phase_eV": {"HSE06": [-0.11, 0.38]}, "lowest_sites_found": [{"what": "anion vacancy", "bonded_sites": ["Hf", "Hf", "Zr", "Zr"], "nearest_dopant_A": 4.1, "nearest_vacancy_A": 6.5}, {"what": "anion vacancy", "bonded_sites": ["Al", "Al", "Hf", "Zr"], "nearest_dopant_A": 2.1, "nearest_vacancy_A": 6.5}]}, "non-polar orthorhombic (Pbcn)": {"search": "PET-MAD relaxed 387 starts, of which 65 kept this phase, and r²SCAN+rVV10 refined 5.", "not_found": "In r²SCAN+rVV10 it relaxed to a structure nearer to the tetragonal phase. It ended 0.38 Å rms from the pure tetragonal phase, with 4 atoms over 0.7 Å from its sites, and 15% of the way to the polar phase. That end lies at -31.8 meV per formula unit from the polar phase."}}, "r²SCAN+rVV10_structure_of_the_polar_phase": {"cell_A": [[10.498, 0.0, 0.0], [0.0, 9.993, 0.0], [0.0, 0.0, 10.146]], "fractional_positions": {"Al": "0.0318 0.9967 0.0144; 0.4906 0.5078 0.5359; 0.4591 0.7544 0.7597; 0.7696 0.4988 0.2375", "Hf": "0.0163 0.0089 0.4929; 0.9788 0.2335 0.7450; 0.0094 0.5030 0.5033; 0.9874 0.7392 0.2464; 0.2645 0.2416 0.5077; 0.2693 0.7412 0.5075; 0.4803 0.2445 0.7509; 0.5160 0.5254 0.9764; 0.4915 0.7477 0.2543; 0.7260 0.0075 0.7449; 0.7677 0.2432 0.9880; 0.7656 0.2410 0.4850; 0.7717 0.7517 0.9965", "Zr": "0.9849 0.2318 0.2346; 0.0107 0.5041 0.9975; 0.9834 0.7476 0.7543; 0.2408 0.0070 0.2532; 0.2242 0.0089 0.7565; 0.2636 0.2425 0.0026; 0.2298 0.5100 0.7502; 0.2631 0.7442 0.0011; 0.5101 0.0082 0.9942; 0.5054 0.9972 0.5119; 0.7382 0.9978 0.2368; 0.7281 0.5110 0.7342; 0.7701 0.7403 0.4993", "Ce": "0.2452 0.5087 0.2577; 0.5070 0.2548 0.2697", "O": "0.1408 0.1361 0.1244; 0.1169 0.1463 0.3737; 0.1299 0.1452 0.6258; 0.0947 0.1323 0.8795; 0.0777 0.3970 0.1679; 0.1787 0.4097 0.4442; 0.0596 0.4089 0.6793; 0.1820 0.4078 0.9274; 0.1326 0.6474 0.1246; 0.1126 0.6462 0.3815; 0.1332 0.6453 0.6262; 0.1091 0.6425 0.8764; 0.0714 0.9074 0.1769; 0.1807 0.9078 0.4326; 0.0617 0.9110 0.6727; 0.1749 0.9096 0.9340; 0.3877 0.0977 0.1284; 0.3670 0.1169 0.3815; 0.3798 0.1038 0.6299; 0.3557 0.1155 0.8755; 0.3420 0.3444 0.1700; 0.4308 0.3566 0.4525; 0.3103 0.3384 0.6861; 0.4349 0.3501 0.9297; 0.4008 0.6143 0.1188; 0.3987 0.6085 0.3882; 0.3899 0.6150 0.6344; 0.3590 0.6146 0.8735; 0.3260 0.8361 0.1801; 0.4159 0.8526 0.4141; 0.3143 0.8424 0.6789; 0.4243 0.8498 0.9123; 0.6451 0.1434 0.1236; 0.6241 0.1081 0.3826; 0.6281 0.1431 0.6236; 0.6046 0.1446 0.8739; 0.6755 0.3789 0.3544; 0.5566 0.4128 0.6796; 0.6780 0.4139 0.9212; 0.6394 0.5935 0.1496; 0.6397 0.6006 0.5530; 0.5990 0.6549 0.8445; 0.5788 0.8897 0.1475; 0.6545 0.8489 0.3824; 0.5619 0.8831 0.6691; 0.6821 0.9101 0.9182; 0.8962 0.0976 0.0988; 0.8654 0.1027 0.3581; 0.8790 0.1057 0.6073; 0.8435 0.1232 0.8490; 0.8278 0.3486 0.1562; 0.9294 0.3393 0.4172; 0.8103 0.3479 0.6541; 0.9268 0.3471 0.9102; 0.8890 0.6035 0.1234; 0.8541 0.5977 0.3660; 0.8862 0.6104 0.6250; 0.8548 0.6154 0.8713; 0.8236 0.8338 0.1712; 0.9271 0.8448 0.4182; 0.8136 0.8429 0.6708; 0.9322 0.8553 0.9326"}}, "notes_on_the_results": {"doubts": ["The cell that is listed as tetragonal is so only on average. It has distorted with the cell's own period, and only 46% of the Hf and Zr that could have eight bonds keep them. An undistorted tetragonal phase would lie higher."]}, "run_times": ["one phase's search with PET-MAD, and its r²SCAN+rVV10 relaxations in our DFT code, 20 runs (94 atoms): 583 to 13,473 s each on 8 vCPUs (AMD EPYC, Intel Xeon).", "tighter r²SCAN+rVV10 relaxations of the phases in our DFT code, 12 runs (94 atoms): 56 to 230 s each on 8 vCPUs (AMD EPYC, Intel Xeon).", "r²SCAN+rVV10 single points in our DFT code, with a search for lower electronic states and Bader charges (94 atoms): 1,819 s on 8 vCPUs (Intel Xeon).", "the phases, bands and saddle relaxed again in r²SCAN, in our DFT code, with steps from PET-MAD (94 atoms): 456 s on 8 vCPUs (AMD EPYC).", "tighter r²SCAN relaxations of the phases in our DFT code (94 atoms): 254 s on 8 vCPUs (AMD EPYC).", "r²SCAN single points in our DFT code, with a search for lower electronic states (94 atoms): 406 s on 8 vCPUs (AMD EPYC).", "the phases, bands and saddle relaxed again in PBEsol, in our DFT code, with steps from PET-MAD (94 atoms): 1,306 s on 8 vCPUs (Intel Xeon).", "tighter PBEsol relaxations of the phases in our DFT code (94 atoms): 294 s on 8 vCPUs (Intel Xeon).", "PBEsol single points in our DFT code, with a search for lower electronic states (94 atoms): 492 s on 8 vCPUs (Intel Xeon).", "the phases, bands and saddle relaxed again in LDA, in our DFT code, with steps from PET-MAD (94 atoms): 1,058 s on 8 vCPUs (Intel Xeon).", "tighter LDA relaxations of the phases in our DFT code (94 atoms): 498 s on 8 vCPUs (Intel Xeon).", "LDA single points in our DFT code, with a search for lower electronic states (94 atoms): 474 s on 8 vCPUs (Intel Xeon).", "HSE06 single points in our DFT code, with a search for lower electronic states (94 atoms): 2,579 s on 16 vCPUs (AMD EPYC).", "r²SCAN+rVV10 single points in our DFT code, with a search for lower electronic states, 2 runs (94 atoms): 327 to 442 s each on 8 vCPUs (Intel Xeon).", "HSE06 single points in our DFT code, with a search for lower electronic states (94 atoms): 53 s on one H100."]}